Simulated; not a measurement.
{"formula": "Mn3ZnN", "space_group": "Pm-3m", "property": "relaxed structure and formation energy", "method": {"name": "r²SCAN", "program": "dft", "known_error": "On magnetic metals in our tests, it missed measured formation enthalpies by 0.08 eV per atom and volumes by 2% on average."}, "notes": ["A learned potential took the relaxation's first steps, and DFT finished it. No distortion of lower symmetry was looked for, except any that an order of spins or orbitals brings, so the crystal may be unstable against one.", "The hull is built from a list of measured and predicted phases of these elements, in the same method. Most of those were relaxed by a learned potential and then loosely by DFT, which in a few left the potential's cell as it was.", "In our tests the cohesive energies of 22 transition metals missed by 0.4 eV per atom on average, and a compound carries its elements' errors in proportion.", "The states at the Fermi level are averaged over about 0.1 eV.", "Our list of phases has no other structure of this formula, so none was compared.", "r²SCAN can give a metal moments that are too large, or that the real one lacks, and can choose the wrong order.", "r²SCAN's large moments on Mn made several metals' volumes over 5% too large in our tests."], "caution": "Some of these results are doubtful; see the notes after them.", "structure": {"cell": {"a": 3.942}, "sites": [["Mn", "3c", 0, 0.5, 0.5], ["Zn", "1a", 0, 0, 0], ["N", "1b", 0.5, 0.5, 0.5]], "relaxed_in": "r²SCAN", "before_relaxation": {"source": "a measured one from the Crystallography Open Database", "space_group": "Pm-3m", "cell": {"a": 3.902}, "sites": [["Mn", "3c", 0, 0.5, 0.5], ["Zn", "1a", 0, 0, 0], ["N", "1b", 0.5, 0.5, 0.5]]}}, "values": {"formation_energy_eV_per_atom": -0.375, "energy_above_hull_meV_per_atom": 0, "cohesive_energy_eV_per_atom": 3.56, "band_gap_eV": 0.0, "states_at_fermi_level_per_eV_per_atom": 0.37, "unenhanced_sommerfeld_coefficient_mJ_per_K2_per_mol_of_atoms": 0.88, "density_g_per_cm3": 6.62, "volume_Å3_per_atom": 12.26, "magnetic_order": "antiferromagnetic", "kind_of_order_is_decided_in_this_method": true, "net_moment_μB_per_formula_unit": 0.0, "dimensions_of_bonding": 3, "is_polar": false, "nearest_neighbours_Å": {"Mn–N": 1.97, "Mn–Zn": 2.79}, "neighbours": {"Mn": "2 N at 1.97 Å (180° apart), 8 Mn at 2.79 Å and 4 Zn at 2.79 Å", "Zn": "12 Mn at 2.79 Å [cuboctahedron]", "N": "6 Mn at 1.97 Å [NMn₆ octahedron]"}, "shortest_distances_of_other_pairs_Å": {"Zn–Zn": 3.94}, "lowest_mixture_of_other_formulas": [{"formula": "Mn3N2", "space_group": "I4/mmm", "share_of_atoms": 0.4, "formation_energy_eV_per_atom": -0.585, "structure_is_from": "the Materials Project"}, {"formula": "MnZn", "space_group": "Pm-3m", "share_of_atoms": 0.4, "formation_energy_eV_per_atom": -0.111, "structure_is_from": "the Materials Project"}, {"formula": "Mn4N", "space_group": "Pm-3m", "share_of_atoms": 0.2, "formation_energy_eV_per_atom": -0.31, "structure_is_from": "the Materials Project"}], "energy_above_that_mixture_meV_per_atom": -34}, "measured": ["Measured at an unlisted temperature: a = 3.902 Å (Journal de Physique (Paris), Colloque. 32, 876, 1971; COD 1009051). The relaxed volume is 3.1% larger.", "The measured magnetic order is antiferromagnetic, by neutron diffraction, with two collinear sublattices orthogonal to each other, at low temperature (Fruchart et al., Le Journal de Physique Colloques, 1971).", "The measured Néel temperature is 183 K (Fruchart et al., Le Journal de Physique Colloques, 1971).", "A real order can be non-collinear, or repeat over a longer distance than any of the few arrangements that are calculated.", "Measured: volume 11.88 Å³/atom (diffraction)."], "notes_on_the_results": {"notes": ["The formation energy is relative to antiferromagnetic δ-Mn (lower in r²SCAN than its usual form), hcp Zn and N₂ molecules.", "The relaxed crystal is itself among the listed phases, one from the Materials Project, and the Materials Project or the COD lists a sample in its space group.", "In its magnetic order, a distortion strains the crystal by up to 1.1% and shifts atoms by up to 0.04 Å, which is averaged out in the structure that is given."]}, "run_times": {"relaxation_and_ground_state": ["r²SCAN single point, 9 runs (spin-polarised): from 5 s (5 atoms, 1,024 k-points, light settings) to 22 s (10 atoms, 432 k-points, light settings) on 4 vCPUs, summing to 1.8 min.", "r²SCAN single point, 4 runs (spin-polarised): from 10 s to 36 s (both of those: 20 atoms, 256 k-points, light settings) on 16 vCPUs (AMD EPYC), summing to 97 s.", "r²SCAN relaxation (5 atoms, 686 k-points, spin-polarised, 8 steps): 32 s on 4 vCPUs (AMD EPYC).", "r²SCAN relaxation, 2 runs (spin-polarised): 38 s (10 atoms, 294 k-points, 6 steps) and 55 s (20 atoms, 200 k-points, 5 steps) on 16 vCPUs (AMD EPYC).", "r²SCAN single point with band energies (20 atoms, 512 k-points, bands at 98 k-points, spin-polarised): 50 s on 16 vCPUs (AMD EPYC).", "Together these used 73 vCPU-minutes."]}}